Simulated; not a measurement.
{"formula": "La2Au5Al8Si2", "space_group": "Cmmm", "property": "surface energy and work function", "of": {"face": "(1 7 0)", "termination": "AlSi, with Al at 0.25 Å beneath it as cut"}, "method": {"name": "r²SCAN on a slab", "program": "dft", "known_error": "In our r²SCAN tests, work functions were 0.2 eV too low on average and up to 0.7 (37 faces of 16 crystals), and five elements' mean surface energies within 21% of measurement; compounds' are untested."}, "notes": ["The surface stress is rough: in our test on one face of a metal, it went from 0.8 to 1.9 N/m with the mesh and the thickness.", "The slab is bare and stoichiometric. A learned potential (PET-OMat) chose its cut and starting positions, from which r²SCAN relaxed it. A reconstruction may have been missed, and no other thickness was tried.", "The values leave out spin–orbit coupling."], "structure": {"cell": {"a": 4.279, "b": 35.944, "c": 4.311}, "sites": [["La", "4i", 0, 0.2004, 0], ["Au", "2c", 0.5, 0, 0.5], ["Au", "4i", 0, 0.0824, 0], ["Au", "4j", 0, 0.3357, 0.5], ["Al", "4i", 0, 0.3763, 0], ["Al", "4i", 0, 0.4587, 0], ["Al", "4j", 0, 0.0418, 0.5], ["Al", "4j", 0, 0.1236, 0.5], ["Si", "4j", 0, 0.2665, 0.5]], "relaxed_in": "r²SCAN", "starting_structure": "a guess, made by putting other elements into another crystal's structure, and relaxing or resizing it with learned potentials", "slab": {"atoms": 68, "thickness_A": 13.1, "surface_cell": {"a": 4.31, "b": 23.39, "gamma": 90.0}}}, "values": {"surface_energy_J_per_m2": 1.24, "work_function_eV": 4.14, "tensile_surface_stress_averaged_over_directions_N_per_m": -0.2, "outer_atoms_move_out_from_slab_middle_A": {"Al": -0.27, "Si": -0.26}}, "ground_state": {"method": "r²SCAN", "program": "dft", "energy_above_hull_meV_per_atom": 1, "magnetic_order": "none"}, "notes_on_the_results": {"notes": ["The cut breaks 7.9 Au–Al (2.59 to 2.61 Å), 5.9 La–Al (3.49 to 3.50 Å), 4.0 La–Au (3.30 Å), 4.0 La–Si (3.26 Å), 2.0 Al–Al (2.96 Å), 2.0 Au–Si (2.49 Å) and 1.0 Si–Si (2.45 Å) bonds per nm², besides 8.9 Al–Al (3.00 to 3.04 Å) contacts, for the two new faces together."]}, "run_times": {"this_property": ["The learned potential PET-OMat, first guess at the structure, which DFT may not use (17 atoms): 13 s on 4 vCPUs (AMD EPYC).", "The learned potential PET-OMat, screening and relaxations of candidate slabs, 5 runs: from 43 s (at most 112 atoms, 1 face) to 5.5 min (at most 112 atoms, 14 faces) on 16 vCPUs, summing to 11 min.", "r²SCAN relaxation in a fixed cell, 3 runs (cell with vacuum): from 17 s (17 atoms, 81 k-points, 5 steps) to 97 s (68 atoms, 18 k-points, 6 steps) on 16 vCPUs, summing to 3.4 min.", "r²SCAN single point, 6 runs: from 16 s (17 atoms, 676 k-points) to 97 s (68 atoms, 39 k-points, cell with vacuum) on 16 vCPUs, summing to 4.6 min.", "Together these used 5.0 vCPU-hours.", "These runs were for 3 cuts of its faces together."]}}